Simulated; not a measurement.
{"formula": "Cu7Au4Ge", "space_group": "P-1", "property": "Bader charges", "method": {"name": "r²SCAN, with Bader's analysis of the density", "program": "our DFT code", "known_error": "In our tests on over 100 crystals, our DFT code's and VASP's mean charges of an element differed by 0.01 e in the median, and by about 0.3 e at most, in perchlorates, where our DFT code's match a calculation with all the electrons."}, "notes": ["A Bader charge is not an oxidation state: in a salt it's usually smaller, and in an alloy it also counts how the atoms share the space.", "Our own script averages the atoms' charges, and gives any maximum of the density on a bond between two like atoms of a non-metal or metalloid to those atoms.", "Electrons between the atoms, as in an electride, count as an atom's unless the density has a maximum there.", "The values leave out spin–orbit coupling."], "values": {"mean_charges_e": {"Cu": 0.21, "Au": -0.4, "Ge": 0.15}, "mean_basin_volumes_Å3": {"Cu": 11.5, "Au": 19.3, "Ge": 15.2}}, "structure": {"cell": {"a": 4.292, "b": 4.854, "c": 8.707, "alpha": 102.06, "beta": 98.47, "gamma": 97.06}, "sites": [["Cu", "1a", 0, 0, 0], ["Cu", "2i", 0.2243, 0.8622, 0.4745], ["Cu", "2i", 0.3308, 0.4293, 0.5951], ["Cu", "2i", 0.4704, 0.6622, 0.9005], ["Au", "2i", 0.0879, 0.2911, 0.2969], ["Au", "2i", 0.5005, 0.1139, 0.7836], ["Ge", "1c", 0, 0.5, 0]], "relaxed_in": "r²SCAN", "starting_structure": "a calculated one from the Alexandria database"}, "ground_state": {"method": "r²SCAN", "program": "our DFT code", "energy_above_hull_meV_per_atom": 91, "magnetic_order": "none"}, "run_times": {"this_property": ["Our DFT code, r²SCAN single point with Bader charges (12 atoms, 540 k-points): 65 s on 16 vCPUs (Intel Xeon)."]}}